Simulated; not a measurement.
{"what": "The least recoil energy that knocks O off a surface, as in sputtering and in the ion step of plasma atomic layer etching", "surface": "a rearranged form of fluorinated wurtzite ZnO(10-10), with F", "kick": "It's given to the O atom, along the outward normal.", "series": "Other records change the material, its ending, the modifier, its coverage, the kicked atoms or the angle.", "method": "Born–Oppenheimer molecular dynamics in plane-wave PAW DFT, with r²SCAN in VASP, a cutoff of 400 eV and no dipole correction. It has Γ alone, Gaussian smearing of 0.08 eV, whose free energy it follows, and the PAW files F, O and Zn.", "search": "The kicked atoms are given one common velocity, and the rest start still, at 0 K. Velocity Verlet moves them on VASP's forces, with no thermostat and a time step that keeps each move under about 0.1 Å. As bonds stretch, the electrons are solved again from spin-polarised starts, and a lower state is taken. A trial near the threshold then goes back to about where that state became the lower. The energy that it still gains is added to the outward motion of the kicked atoms and their ligands. A trial ends once the leading atom has turned back, or has come clear, with whatever it carries, by 2.5 Å more than the covalent radii's sum and at least 4 Å, or by 0.8 Å less once it's over the whole slab and pulled by under 0.2 eV/Å. One that does neither in 1.6 ps or 700 steps, or that nears the slab's next image, counts as not leaving. One that is clear counts as leaving if it has energy to spare. That is its kinetic energy along the normal, less the binding that remains and the numerical drift of the total energy, of which a hot molecule, or one with atoms that weren't kicked, is charged only its rise's share. The binding comes from the slab and the fragment calculated apart, each neutral and as it stands. Kicks are tried until one that takes it off and one that doesn't lie within 6%. That assumes that a stronger kick never does less, which can fail where the atom runs into others or can take them with it. Where that seemed likely, a weaker kick was tried too.", "limits": "This is one site and one direction, and counts only the first flight. What leaves is taken to be neutral, and the electrons stay in their lowest state that was found. Their total spin is free to change, which a real flight may be too quick for, and would then cost more. There are no vibrations, which would spread the threshold, and no spin–orbit coupling, which would lower it for a heavy open-shell atom. It isn't the ion energy at which sputtering begins, since an ion passes on only part of its energy, and that has to be turned outwards.", "check_against_measurements": "Three thresholds in r²SCAN were checked against electron-beam damage. A threshold's largest part is the energy to free an atom, which was checked by 24 elements' cohesive energies, without zero-point or spin–orbit terms. In r²SCAN those are a mean of 0.36 eV (6%) off, and the differences between elements 0.51 eV (25%), of which 94% have the right sign. The three thresholds meet the marks that were set beforehand, and those differences miss theirs, of 20%. Neither check has a surface of this sort, so it's unchecked.", "slab": "Zn₆₄F₃₂O₄₈, over 134 Å². The slab was cut from the bulk crystal, with 4 bilayers, of which the lowest 2 are held. Some of the top layer's O were each exchanged for two F, at places that were sought with the learned potential PET-MAD and ranked in r²SCAN+rVV10. That layer is an oxyfluoride, with about a quarter of the F below the surface. Its back has the same ending, which is held too. All that, and any count in its name, describes the surface as it was first made. A further search with nothing added, on learned potentials and then in DFT, found a rearranged form, which is the start here. Its energy against the first, in eV a cell, is -0.33 in r²SCAN+rVV10, +0.17 in RPBE and -0.14 in rev-vdW-DF2. Back bonds broken: 8 Zn–F and 6 Zn–O. New ones: 7 Zn–O and 8 Zn–F. A real surface needn't have this form. Its lattice is r²SCAN+rVV10's, from our DFT code. Its free atoms were relaxed in r²SCAN in VASP, to a largest force of 0.04 eV/Å.", "threshold_in_r²SCAN": {"eV": 7.71, "between_eV": [7.502, 7.915], "found": "as the middle of those two kicks, to within 2.7%", "the_O_leaves_just_above_it_as": "O", "ratio_to_the_frozen_removal_energy": 1.1}, "the_kicked_atoms": {"about": "In r²SCAN, before the kick. Bonds are judged by distance, up to 1.25 times the covalent radii's sum, but none is counted between a compound's cations, and only one for an H on a non-metal. Bader's charges scatter by about 0.1 e between like atoms.", "kicked_mass_Da": 16.0, "depth_of_the_O_under_the_highest_atom_Å": 1.75, "bonds_to_the_rest_Å": {"O–Zn": [1.92, 1.93, 1.99, 2.12]}, "Bader_charges_e": {"the_kicked_O": -1.25, "mean_of_the_atoms_that_hold_it": {"Zn": 1.35}}, "the_slab's_gap_on_these_k_points_eV": 1.81}, "frozen_removal_energy": {"about": "The energy to take the kicked atoms far away with every atom frozen, theirs and the slab's, as single points on the r²SCAN structure. The slab and the free atoms are each neutral, and each the lowest that a few starting spins led to. The other methods start from r²SCAN's electronic states, and only rVV10 has long-range dispersion. Nothing relaxes, so it's more than a desorption energy.", "eV": {"r²SCAN": 7.02, "r²SCAN+rVV10": 7.11, "PBEsol": 7.16, "RPBE": 6.11, "HSE06": 6.73}, "the_methods": "agree that it costs energy", "spread_eV": 1.05, "spread_%_of_r²SCAN's": 15.0, "moments_in_r²SCAN_μB": {"free O": 2, "the slab that is left": 0.0}}, "trials_in_r²SCAN": [{"kick_eV": 7.502, "outcome": "the O turned back", "after_fs": 163, "steps_calculated": 76, "highest_rise_Å": 3.54, "drift_of_the_total_energy_%_of_the_kick": 1.6}, {"kick_eV": 7.915, "outcome": "O leaves", "after_fs": 104, "steps_calculated": 59, "highest_rise_Å": 4.22, "kinetic_energy_along_the_normal_eV": 0.38, "binding_that_remains_eV": 0.09, "spare_eV": 0.21, "gained_by_changes_of_spin_state_eV": 0.16, "drift_of_the_total_energy_%_of_the_kick": 1.0}, {"kick_eV": 10.13, "outcome": "O leaves", "after_fs": 50, "steps_calculated": 45, "highest_rise_Å": 3.74, "kinetic_energy_along_the_normal_eV": 2.86, "binding_that_remains_eV": 0.09, "spare_eV": 2.67, "gained_by_changes_of_spin_state_eV": 0.11, "drift_of_the_total_energy_%_of_the_kick": 0.9}], "the_slowest_flight_that_left": {"about": "In r²SCAN, after the kick of 7.915 eV. The rise, the kinetic energy and the pull are along the normal, for the centre of mass of the kicked atoms with any ligands that hung on them, less any that have broken away. Their moment is that within the PAW spheres, which hold only part of it.", "columns": ["fs", "rise_Å", "kinetic_energy_eV", "the_cell's_potential_energy_eV", "pull_back_eV_per_Å", "moment_μB"], "rows": [[5.63, 0.54, 6.91, 1.05, 3.16, 0.0], [11.93, 1.07, 4.95, 2.97, 4.03, 0.0], [18.26, 1.51, 3.12, 4.69, 4.28, 0.0], [27.92, 2.04, 2.02, 5.71, 1.78, 1.14], [40.06, 2.56, 1.17, 6.44, 1.34, 1.3], [55.95, 3.08, 0.67, 6.78, 0.62, 1.46], [73.95, 3.54, 0.49, 6.93, 0.23, 1.56], [94.95, 4.03, 0.4, 6.96, 0.15, 1.57]], "hardest_pull_eV_per_Å": 4.28, "at_a_rise_of_Å": 1.51, "as_O_comes_clear": {"angle_from_the_normal_deg": 24, "kinetic_energy_of_its_sideways_motion_eV": 0.07, "kinetic_energy_of_the_slab_eV": 0.57, "largest_move_of_an_atom_of_the_slab_Å": 0.52}}, "least_energy_of_a_particle_that_could_give_the_kick": {"about": "By the kinematics of one elastic head-on collision, from the r²SCAN threshold. They hold only for one direct hit from behind the atom, as by an electron that has crossed a thin foil, and aren't thresholds for a plasma's ions.", "an_ion_eV": {"He": 12.0, "Ne": 7.81, "Ar": 9.44, "Kr": 14.3, "Xe": 19.9}, "an_electron_keV": 53.4}, "tests_of_the_method": {"The frozen removal energy in r²SCAN on a shifted 2×2 mesh": {"eV": 7.18, "difference_eV": 0.16, "difference_%": 2.2}}, "structure": {"about": "In Å, with atoms counted from 0.", "cell": [[12.903, 0.0, 0.0], [0.0, 10.392, 0.0], [0.0, 0.0, 26.8]], "symbols": ["F", "F", "F", "F", "F", "F", "F", "F", "Zn", "Zn", "Zn", "Zn", "Zn", "Zn", "Zn", "Zn", "O", "O", "O", "O", "F", "F", "F", "F", "O", "O", "O", "O", "Zn", "Zn", "Zn", "Zn", "Zn", "Zn", "Zn", "Zn", "F", "F", "F", "F", "Zn", "Zn", "Zn", "Zn", "O", "O", "O", "O", "O", "O", "O", "O", "Zn", "Zn", "Zn", "Zn", "Zn", "Zn", "Zn", "Zn", "Zn", "Zn", "Zn", "Zn", "O", "O", "O", "O", "O", "O", "O", "O", "O", "O", "O", "O", "O", "O", "O", "O", "Zn", "Zn", "Zn", "Zn", "Zn", "Zn", "Zn", "Zn", "Zn", "Zn", "Zn", "Zn", "O", "O", "O", "O", "O", "O", "O", "O", "Zn", "Zn", "Zn", "Zn", "F", "F", "F", "Zn", "Zn", "Zn", "Zn", "Zn", "Zn", "Zn", "Zn", "O", "O", "Zn", "Zn", "Zn", "Zn", "Zn", "Zn", "Zn", "Zn", "O", "F", "F", "F", "F", "F", "F", "O", "F", "O", "F", "O", "F", "F", "F", "O", "F", "F", "O"], "positions": [[0.228, 5.084, 2.0], [0.231, 10.291, 2.0], [6.679, 10.28, 2.001], [6.679, 5.086, 2.002], [3.348, 4.795, 2.56], [3.35, 9.99, 2.565], [9.8, 4.792, 2.568], [9.803, 9.985, 2.575], [11.598, 0.092, 3.164], [5.142, 5.278, 3.165], [5.143, 0.086, 3.165], [11.596, 5.282, 3.166], [1.609, 5.006, 3.352], [1.609, 10.204, 3.354], [8.059, 5.004, 3.354], [8.057, 10.197, 3.355], [4.894, 1.881, 3.752], [11.345, 1.885, 3.753], [4.891, 7.072, 3.755], [11.343, 7.074, 3.755], [8.106, 1.809, 3.923], [8.105, 7.008, 3.924], [1.655, 7.01, 3.924], [1.657, 1.815, 3.924], [0.065, 9.74, 4.562], [6.515, 4.541, 4.564], [6.512, 9.736, 4.564], [0.067, 4.546, 4.565], [12.815, 7.821, 4.645], [6.362, 7.818, 4.645], [6.365, 2.623, 4.646], [12.816, 2.628, 4.646], [3.392, 7.582, 4.68], [9.842, 7.583, 4.68], [9.843, 2.387, 4.68], [3.394, 2.386, 4.68], [2.96, 4.326, 4.984], [2.952, 9.521, 4.988], [9.396, 4.321, 4.989], [9.393, 9.515, 4.994], [0.011, 10.362, 6.412], [6.464, 5.165, 6.413], [6.462, 10.361, 6.413], [0.012, 5.168, 6.414], [0.014, 1.943, 6.505], [0.015, 7.14, 6.506], [6.466, 7.138, 6.506], [6.466, 1.941, 6.506], [9.68, 1.92, 6.573], [3.229, 1.921, 6.574], [3.228, 7.118, 6.574], [9.68, 7.115, 6.574], [3.212, 5.186, 6.766], [9.664, 5.185, 6.766], [3.213, 10.382, 6.767], [9.664, 10.382, 6.767], [1.595, 2.583, 7.441], [8.047, 7.78, 7.441], [8.046, 2.583, 7.441], [1.595, 7.781, 7.441], [11.326, 7.766, 7.447], [4.876, 7.765, 7.447], [4.875, 2.57, 7.447], [11.327, 2.569, 7.447], [11.336, 4.541, 7.481], [11.336, 9.738, 7.481], [4.884, 4.542, 7.481], [4.884, 9.737, 7.481], [1.552, 4.545, 7.519], [1.551, 9.742, 7.519], [8.002, 4.544, 7.52], [8.002, 9.741, 7.52], [8.008, 1.959, 9.364], [8.039, 7.165, 9.313], [1.623, 7.173, 9.37], [1.573, 1.948, 9.325], [4.833, 7.181, 9.369], [4.801, 1.895, 9.289], [11.303, 7.165, 9.316], [11.339, 1.948, 9.303], [11.297, 10.384, 9.358], [4.845, 10.299, 9.396], [11.309, 5.191, 9.338], [4.916, 5.208, 9.359], [1.61, 5.198, 9.371], [8.04, 5.191, 9.406], [7.971, 10.375, 9.393], [1.602, 10.371, 9.398], [9.668, 7.86, 10.129], [3.227, 7.73, 10.398], [9.679, 2.581, 10.117], [3.215, 2.616, 10.139], [9.698, 4.523, 10.24], [3.25, 4.572, 10.286], [3.206, 9.713, 10.325], [9.653, 9.807, 10.306], [6.437, 9.776, 10.42], [0.008, 4.47, 10.222], [6.452, 4.491, 10.318], [-0.023, 9.773, 10.357], [0.0, 2.496, 10.408], [6.466, 7.787, 10.373], [6.371, 2.56, 10.279], [-0.008, 7.793, 10.314], [9.629, 6.955, 11.88], [10.309, 1.947, 11.898], [2.822, 1.758, 11.928], [3.426, 10.256, 12.199], [9.684, 4.893, 12.175], [9.577, 10.438, 12.183], [3.419, 5.194, 12.159], [12.801, 0.087, 12.172], [6.444, -0.052, 12.373], [6.452, 5.029, 12.273], [12.879, 5.116, 12.012], [0.045, 2.0, 12.331], [-0.064, 7.07, 12.108], [7.99, 7.27, 13.503], [8.162, 2.787, 13.881], [1.507, 7.582, 13.177], [1.525, 2.472, 13.553], [11.564, 2.881, 13.633], [5.056, 7.717, 13.25], [4.854, 2.762, 13.759], [11.485, 6.854, 13.645], [6.536, 6.995, 12.115], [5.521, 1.858, 11.975], [6.4, 7.35, 14.666], [6.486, 2.164, 14.6], [7.961, 1.284, 12.43], [9.91, 2.291, 14.488], [8.158, 9.241, 12.957], [11.355, 4.801, 13.143], [11.207, 9.734, 12.991], [4.881, 9.634, 13.163], [3.181, 2.124, 14.456], [3.221, 7.162, 12.373], [13.156, 7.325, 14.639], [1.668, 4.439, 12.887], [9.734, 7.126, 14.387], [8.098, 4.497, 13.096], [1.579, 9.652, 12.957], [0.146, 2.753, 14.89], [4.837, 4.522, 13.15]], "held_atoms": [0, 1, 2, 3, 4, 5, 6, 7, 8, 9, 10, 11, 12, 13, 14, 15, 16, 17, 18, 19, 20, 21, 22, 23, 24, 25, 26, 27, 28, 29, 30, 31, 32, 33, 34, 35, 36, 37, 38, 39, 40, 41, 42, 43, 44, 45, 46, 47, 48, 49, 50, 51, 52, 53, 54, 55, 56, 57, 58, 59, 60, 61, 62, 63, 64, 65, 66, 67, 68, 69, 70, 71], "kicked_atoms": [132], "direction_of_the_kick": [0, 0, 1], "moves_of_over_0.2_Å_by_the_end_of_the_trial_at_7.915_eV": {"O 97": [-0.05, 0.06, 0.22], "Zn 108": [0.27, -0.05, 0.12], "Zn 114": [-0.41, -0.14, 0.29], "O 116": [-0.02, -0.18, 0.11], "Zn 121": [0.01, 0.23, 0.09], "Zn 124": [0.11, -0.08, 0.35], "O 132": [0.09, 0.69, 4.22]}}, "run_times": ["r²SCAN relaxation in VASP (144 atoms): 1,001 s on 32 vCPUs (Intel Xeon).", "single point in VASP (r²SCAN), 6 runs (143 to 144 atoms): 192 to 1,115 s each on 32 vCPUs (AMD EPYC, Intel Xeon).", "single points of a free atom or molecule in VASP, in several spin states (r²SCAN) (1 atoms): 37 s on 16 vCPUs (AMD EPYC).", "a leg of a r²SCAN trajectory in VASP, 13 runs (144 atoms): 3,043 to 7,235 s each on 32 vCPUs (AMD EPYC, Intel Xeon).", "single points in VASP (r²SCAN, r²SCAN+rVV10, PBEsol, RPBE), 2 runs (143 to 144 atoms): 382 to 469 s each on 32 vCPUs (AMD EPYC).", "single points of a free atom or molecule in VASP, in several spin states (r²SCAN, r²SCAN+rVV10, PBEsol, RPBE) (1 atoms): 45 s on 16 vCPUs (AMD EPYC).", "r²SCAN single point in VASP, with Bader's charges by critic2 (144 atoms): 342 s on 32 vCPUs (AMD EPYC).", "single points in VASP (r²SCAN, HSE06), 2 runs (143 to 144 atoms): 1,824 to 2,150 s each on 32 vCPUs (AMD EPYC).", "single points of a free atom or molecule in VASP, in several spin states (r²SCAN, HSE06) (1 atoms): 55 s on 16 vCPUs (AMD EPYC)."]}